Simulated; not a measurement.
{"formula": "Sr2Ga3Al4Si", "space_group": "P-4m2", "property": "Bader charges", "method": {"name": "r²SCAN, with Bader's analysis of the density", "program": "our DFT code", "known_error": "In our tests on over 100 crystals, our DFT code's and VASP's mean charges of an element differed by 0.01 e in the median, and by about 0.3 e at most, in perchlorates, where our DFT code's match a calculation with all the electrons."}, "notes": ["Sites are numbered by element in the order of the structure's list, and are given only where an element's atoms differ by 0.05 e or more.", "A Bader charge is not an oxidation state: in a salt it's usually smaller, and in an alloy it also counts how the atoms share the space.", "Our own script averages the atoms' charges, and gives any maximum of the density on a bond between two like atoms of a non-metal or metalloid to those atoms.", "Electrons between the atoms, as in an electride, count as an atom's unless the density has a maximum there."], "structure": {"cell": {"a": 4.453, "c": 10.645}, "sites": [["Sr", "2g", 0, 0.5, 0.244], ["Ga", "1a", 0, 0, 0], ["Ga", "2g", 0, 0.5, 0.6353], ["Al", "1c", 0.5, 0.5, 0.5], ["Al", "1d", 0, 0, 0.5], ["Al", "2g", 0, 0.5, 0.8752], ["Si", "1b", 0.5, 0.5, 0]], "relaxed_in": "r²SCAN", "starting_structure": "a calculated one from the Alexandria database"}, "values": {"mean_charges_e": {"Sr": 1.36, "Ga": -1.75, "Al": 1.07, "Si": -1.72}, "charges_of_unlike_sites_e": {"Ga1": -1.27, "Ga2": -1.99, "Al1": 0.89, "Al2": 0.88, "Al3": 1.24}, "mean_basin_volumes_Å3": {"Sr": 19.3, "Ga": 29.8, "Al": 13.5, "Si": 29.1}}, "ground_state": {"method": "r²SCAN", "program": "our DFT code", "energy_above_hull_meV_per_atom": 57, "magnetic_order": "none"}, "run_times": {"this_property": ["Our DFT code, r²SCAN single point with Bader charges (10 atoms, 432 k-points): 34 s on 4 vCPUs (AMD EPYC)."]}}